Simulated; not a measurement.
{"material": "amorphous Dy₂Sr₂O₅ on GaN", "family": "amorphous insulators on GaN and silicon carbide", "design": {"channel": "GaN", "host": "Dy", "guest": "Sr", "share": 0.5, "nitrogen": 0}, "what": "one cell of amorphous Dy₂Sr₂O₅", "formula": "Dy22Sr22O55", "method": "Quenched from the melt with the learned potential PET-MAD, which also gave the vibrations, and relaxed with its cell in r²SCAN (our DFT code). The gap with vibrations is from one snapshot, so its difference from the gap at rest is noisy. A gap is at Γ. It passes over one filled level for every 20 anions, and up to as many empty ones that are spread over fewer than ten atoms. The optical permittivity is from r²SCAN in VASP.", "check_against_measurements": {"summary": "Barriers for holes were compared with 18 photoemission values from three groups, mostly of simple oxides on GaN. A change of insulator within one group's values was 0.63 eV off, against 1.03 eV for predicting no change, but among the metal oxides alone it was hardly better than predicting no change. Barriers for electrons failed the same check (1.6 eV off, no better than no change), and oxynitrides, the interface's own dipole and the other properties are unchecked.", "properties": {"barrier for holes": {"bar": "missed, with an error in a change of 0.63 eV, where 0.5 was allowed and predicting no change gives 1.03", "least_change_taken_as_resolved": "0.65 eV"}}, "failed": {"barrier for electrons": "an error in a change of 1.63 eV, against a bar of 0.50 and 1.60 for predicting no change"}}, "known_limit": "Against 12 measured cases on GaN and SiC, ten of this method's conduction edges were within about 0.8 eV, as often high as low. MgO's was about 3 eV too low, and that of an oxide of Al and Ti 1.5 eV too high. So a change in the barrier for electrons between insulators was no better than predicting none. Where our DFT code holds a lanthanide's 4f shell in the core, it uses pslibrary's PAW files with an added f projector. That projector was set by agreement with VASP, so a repeat in VASP isn't wholly independent.", "caveats": ["The learned potential treated Dy as Y. DFT has Dy with its 4f shell in the core, so the edges leave out any 4f levels.", "By our own rule, a cell is partly crystallised if its cations' strongest Bragg peak is over half a perfect crystal's. Glassy ones have 0.15 to 0.4 of it, and some lie between.", "The hybrid's gaps of these glasses can miss those of real films by about 2 eV either way. Silica's is 9.9 eV against a measured 8.9 (Afanas'ev and Stesmans, 2000), and MgO's barriers on GaN are 2.3 eV for holes and 0.1 for electrons, against a measured 1.2 and 2.8 (Supardan and colleagues, 2019)."], "quench_ps": 13.8, "partly_crystallised": false, "density_g_cm3": 5.778, "optical_permittivity_zz": 3.34, "gap_ev": {"r2scan": 2.824, "hse06": 3.778, "dielectric_dependent_pbe0": 4.923, "dielectric_dependent_pbe0_with_vibrations": 4.953}, "cations": {"Dy": {"anions_around": 5.318, "median_bond_angstrom": 2.242}, "Sr": {"anions_around": 5.455, "median_bond_angstrom": 2.532}}, "largest_force_left_ev_angstrom": 0.049, "structure_from_learned_potential": {"lattice_angstrom": [[12.289, 0.0, 0.0], [0.0, 12.289, 0.0], [0.0, 0.0, 12.289]], "sites_fractional": [["O", 0.9035, 0.3782, 0.5884], ["Dy", 0.3462, 0.1874, 0.6028], ["Dy", 0.1866, 0.2491, 0.7858], ["O", 0.6385, 0.671, 0.8493], ["O", 0.8254, 0.9596, 0.3192], ["Sr", 0.7004, 0.1308, 0.2386], ["O", 0.0904, 0.2862, 0.3136], ["Dy", 0.4887, 0.3044, 0.2765], ["Sr", 0.6902, 0.5016, 0.2459], ["O", 0.5993, 0.297, 0.9169], ["Dy", 0.5538, 0.765, 0.2333], ["O", 0.4025, 0.0196, 0.567], ["O", 0.18, 0.7819, 0.4156], ["O", 0.3931, 0.2296, 0.4308], ["O", 0.6829, 0.2841, 0.6525], ["Dy", 0.8444, 0.6866, 0.0767], ["O", 0.8198, 0.8872, 0.5669], ["O", 0.9806, 0.3381, 0.052], ["Dy", 0.7961, 0.5879, 0.8552], ["O", 0.8777, 0.6516, 0.7187], ["Sr", 0.648, 0.845, 0.9424], ["Dy", 0.5176, 0.5701, 0.4544], ["O", 0.2713, 0.0847, 0.7588], ["O", 0.6527, 0.0185, 0.0696], ["Sr", 0.0491, 0.7275, 0.8254], ["O", 0.4453, 0.0906, 0.951], ["O", 0.953, 0.7029, 0.2092], ["O", 0.1151, 0.5159, 0.4973], ["Sr", 0.7435, 0.7061, 0.5881], ["Sr", 0.2632, 0.8588, 0.2625], ["Dy", 0.9314, 0.2756, 0.2451], ["Sr", 0.555, 0.3883, 0.7388], ["O", 0.8779, 0.1441, 0.1218], ["O", 0.6305, 0.6933, 0.3918], ["O", 0.0875, 0.525, 0.7564], ["O", 0.2862, 0.7071, 0.1463], ["O", 0.6538, 0.9927, 0.8098], ["Dy", 0.9771, 0.5368, 0.6125], ["O", 0.4556, 0.9088, 0.2873], ["O", 0.7164, 0.7755, 0.1657], ["O", 0.8548, 0.194, 0.3828], ["Sr", 0.0039, 0.5459, 0.3324], ["Dy", 0.6485, 0.1249, 0.9254], ["O", 0.206, 0.3866, 0.9092], ["Sr", 0.8105, 0.7707, 0.3422], ["Dy", 0.2622, 0.5306, 0.8094], ["Dy", 0.8396, 0.2709, 0.7258], ["O", 0.7313, 0.5482, 0.0426], ["Sr", 0.7389, 0.3323, 0.4721], ["Sr", 0.2595, 0.8771, 0.6936], ["O", 0.8353, 0.419, 0.8428], ["Dy", 0.2234, 0.6502, 0.523], ["O", 0.3033, 0.9435, 0.0815], ["O", 0.4954, 0.8042, 0.0602], ["Sr", 0.0074, 0.8218, 0.5054], ["Sr", 0.5436, 0.5904, 0.0129], ["O", 0.3755, 0.2952, 0.7469], ["O", 0.4238, 0.825, 0.814], ["O", 0.5781, 0.5816, 0.6198], ["O", 0.5079, 0.5962, 0.2105], ["Sr", 0.757, 0.3549, 0.0224], ["Dy", 0.3323, 0.5537, 0.2275], ["O", 0.3297, 0.6367, 0.6669], ["Sr", 0.2302, 0.3704, 0.4243], ["O", 0.8513, 0.8215, 0.9585], ["Dy", 0.972, 0.1808, 0.9724], ["O", 0.4891, 0.1307, 0.2318], ["Dy", 0.0158, 0.4348, 0.8946], ["Dy", 0.3241, 0.7874, 0.9797], ["Sr", 0.4117, 0.3008, 0.9561], ["Dy", 0.4868, 0.6655, 0.7488], ["Dy", 0.4721, 0.0557, 0.402], ["Dy", 0.258, 0.0339, 0.9335], ["O", 0.3703, 0.3799, 0.1663], ["O", 0.4397, 0.5305, 0.8575], ["O", 0.6456, 0.3162, 0.1892], ["Sr", 0.8409, 0.9489, 0.1243], ["Dy", 0.7951, 0.0433, 0.4738], ["O", 0.5761, 0.422, 0.392], ["O", 0.1921, 0.8794, 0.88], ["Sr", 0.4747, 0.0055, 0.7529], ["O", 0.1626, 0.5037, 0.2093], ["O", 0.9552, 0.597, 0.9583], ["O", 0.1873, 0.2562, 0.5976], ["O", 0.1515, 0.1633, 0.9698], ["Dy", 0.4723, 0.9988, 0.1129], ["Sr", 0.1095, 0.6409, 0.0908], ["O", 0.6346, 0.0982, 0.4283], ["O", 0.2176, 0.6518, 0.9231], ["O", 0.1157, 0.7575, 0.6424], ["Sr", 0.0109, 0.2316, 0.5109], ["O", 0.9058, 0.6521, 0.4797], ["O", 0.8211, 0.1502, 0.8768], ["Sr", 0.836, 0.979, 0.748], ["Sr", 0.1765, 0.3285, 0.1248], ["O", 0.3434, 0.5567, 0.4073], ["O", 0.8858, 0.1203, 0.6199], ["O", 0.013, 0.2707, 0.8136], ["O", 0.8577, 0.4251, 0.2961]]}, "structure_after_r2scan": {"lattice_angstrom": [[12.512, 0.064, 0.139], [0.064, 12.187, -0.049], [0.139, -0.049, 12.03]], "sites_fractional": [["O", 0.905, 0.3747, 0.5865], ["Dy", 0.3445, 0.1905, 0.6028], ["Dy", 0.1852, 0.2499, 0.7878], ["O", 0.6407, 0.6672, 0.8411], ["O", 0.825, 0.9624, 0.3179], ["Sr", 0.6994, 0.1346, 0.2385], ["O", 0.0869, 0.2814, 0.3122], ["Dy", 0.4878, 0.3081, 0.2762], ["Sr", 0.6882, 0.5038, 0.2496], ["O", 0.5982, 0.304, 0.9152], ["Dy", 0.5539, 0.7638, 0.2348], ["O", 0.4002, 0.0194, 0.566], ["O", 0.176, 0.7781, 0.4122], ["O", 0.3924, 0.2301, 0.4284], ["O", 0.688, 0.2799, 0.655], ["Dy", 0.8455, 0.6853, 0.0819], ["O", 0.8136, 0.8822, 0.5617], ["O", 0.9804, 0.3347, 0.0528], ["Dy", 0.8011, 0.5938, 0.8586], ["O", 0.8838, 0.6569, 0.7196], ["Sr", 0.6489, 0.8422, 0.9411], ["Dy", 0.5104, 0.5706, 0.455], ["O", 0.2758, 0.089, 0.7604], ["O", 0.653, 0.0189, 0.067], ["Sr", 0.0532, 0.7272, 0.8269], ["O", 0.4481, 0.0932, 0.9497], ["O", 0.9507, 0.707, 0.2142], ["O", 0.112, 0.5167, 0.4957], ["Sr", 0.7412, 0.6988, 0.5939], ["Sr", 0.2681, 0.8639, 0.2671], ["Dy", 0.9309, 0.2745, 0.2436], ["Sr", 0.5554, 0.3896, 0.7322], ["O", 0.8766, 0.1435, 0.1227], ["O", 0.6275, 0.6895, 0.3929], ["O", 0.0918, 0.5239, 0.754], ["O", 0.2868, 0.7096, 0.1473], ["O", 0.6542, 0.9926, 0.8076], ["Dy", 0.9765, 0.5326, 0.6146], ["O", 0.4576, 0.9102, 0.2878], ["O", 0.715, 0.7766, 0.169], ["O", 0.8529, 0.1957, 0.385], ["Sr", 0.0006, 0.5445, 0.3315], ["Dy", 0.6471, 0.1277, 0.9232], ["O", 0.2015, 0.3883, 0.9127], ["Sr", 0.8045, 0.7749, 0.3499], ["Dy", 0.2634, 0.5275, 0.8074], ["Dy", 0.8417, 0.2688, 0.727], ["O", 0.7337, 0.55, 0.044], ["Sr", 0.7414, 0.3379, 0.4737], ["Sr", 0.2625, 0.8797, 0.692], ["O", 0.8431, 0.424, 0.8395], ["Dy", 0.2202, 0.6485, 0.5231], ["O", 0.3093, 0.9451, 0.0842], ["O", 0.4974, 0.8012, 0.0594], ["Sr", 0.0041, 0.8148, 0.5062], ["Sr", 0.5478, 0.5847, 0.0127], ["O", 0.3703, 0.3064, 0.7435], ["O", 0.424, 0.8264, 0.812], ["O", 0.577, 0.5749, 0.6186], ["O", 0.5051, 0.5943, 0.2141], ["Sr", 0.7584, 0.3538, 0.0198], ["Dy", 0.3306, 0.5538, 0.2256], ["O", 0.3335, 0.6341, 0.6618], ["Sr", 0.2256, 0.3693, 0.4202], ["O", 0.8469, 0.8136, 0.9547], ["Dy", 0.9726, 0.1783, 0.9711], ["O", 0.4932, 0.1335, 0.2306], ["Dy", 0.0167, 0.4356, 0.8957], ["Dy", 0.3268, 0.7874, 0.9798], ["Sr", 0.4132, 0.3056, 0.9558], ["Dy", 0.485, 0.6634, 0.7489], ["Dy", 0.4742, 0.0577, 0.4016], ["Dy", 0.2629, 0.0371, 0.9368], ["O", 0.3691, 0.3791, 0.1644], ["O", 0.4368, 0.5334, 0.8612], ["O", 0.6437, 0.3191, 0.1868], ["Sr", 0.8369, 0.9487, 0.1214], ["Dy", 0.7924, 0.0452, 0.4746], ["O", 0.5737, 0.4211, 0.3965], ["O", 0.197, 0.8833, 0.8849], ["Sr", 0.4781, 0.0053, 0.7503], ["O", 0.1631, 0.5044, 0.2096], ["O", 0.9593, 0.5979, 0.9627], ["O", 0.1859, 0.2521, 0.5956], ["O", 0.1499, 0.1631, 0.9706], ["Dy", 0.4758, 0.999, 0.1121], ["Sr", 0.112, 0.6479, 0.0953], ["O", 0.6336, 0.0961, 0.4299], ["O", 0.219, 0.6535, 0.9216], ["O", 0.1188, 0.7613, 0.6428], ["Sr", 0.0117, 0.2253, 0.5106], ["O", 0.9021, 0.6463, 0.4817], ["O", 0.818, 0.1552, 0.881], ["Sr", 0.8342, 0.9715, 0.7467], ["Sr", 0.1756, 0.3279, 0.121], ["O", 0.3395, 0.5523, 0.4064], ["O", 0.8889, 0.1138, 0.6213], ["O", 0.0132, 0.268, 0.8124], ["O", 0.855, 0.4262, 0.2916]]}, "run_times": ["r²SCAN and HSE06 on the channel's crystal in our DFT code (4 atoms): 11 s on 16 vCPUs (Intel Xeon).", "melt, quench and vibrations of the glass with PET-MAD, 6 runs (99 atoms): 1,717 to 1,892 s each on 4 vCPUs (AMD EPYC).", "r²SCAN relaxation of the glass in our DFT code, 6 runs (99 atoms): 137 to 1,111 s each on 16 vCPUs (AMD EPYC, Intel Xeon).", "levels of the glass in our DFT code, once with HSE06 and twice with dielectric-dependent PBE0, 6 runs (99 atoms): 268 to 713 s each on 16 vCPUs (AMD EPYC, Intel Xeon).", "melt and quench of the insulator on the channel with PET-MAD, 10 runs (276 atoms): 581 to 1,395 s each on 16 vCPUs (AMD EPYC, Intel Xeon).", "r²SCAN relaxation of the stack in our DFT code, 10 runs (366 atoms): 501 to 1,278 s each on 16 vCPUs (AMD EPYC, Intel Xeon)."]}